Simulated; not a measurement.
{"subject": "A step of wet etching: the Ti–O bond of Ti(OH)₃–OTi(OH)₃, attacked in water by NH₂OH, by its O, with 3 further water molecules", "context": "The cluster is a free molecule that stands for one site of TiO₂, with no lattice to hold it. A metal starts with at most four neighbours here, fewer than it has in many solids, and so may react far more easily than its film. Its levels include its uptake of water, which is taken to be fast, so they aren't like for like with a nonmetal's. It can take up only the case's own few waters, which it shares with any second metal, so it may still have too few. The etchant is met in hydroxylamine strippers. Clusters and etchants are crossed systematically, so this needn't be a workable etch, and one step's rate isn't a film's etch rate.", "cluster_smiles": "[OH][Ti]([OH])([OH])[O:2][Ti:1]([OH])([OH])[OH]", "etchant_smiles": "[OH:3]N", "numbered_atoms": "1 is the centre, 2 leaves it, and 3 or an atom like it attacks. Protons on N, O, S and halogens are free to move, so the names are of the starting forms.", "total_charge": 0, "method": {"search": "A learned potential (OrbMol-v2), with a correction for the solvent that we fitted to DFT, searched at random for the complexes, intermediates and saddles, with protons passing directly or by way of the other molecules. It kept only paths on which the named etchant breaks the named bond, though a water may bind the centre too, and which leave the cluster's other bonds whole. So an attack by another of the molecules, on another bond or on a capping group may be faster. It also left out structures with a further bridge to a metal, which can be much lower. Most of that search ran on a quicker network that we taught to copy the potential, which then refined the lowest. A second search tried more of the waters on each metal, and other ways of sharing them and their protons, at the minima and saddles of the likelier paths, and a third did so again at those that then seemed to decide the barrier. DFT converged those that seemed clearly lower, and ωB97M-V chose among them. B3LYP-D4 binds each of a metal's ligands about 10 kJ/mol more weakly than ωB97M-V. That, and its liking for H₃O⁺, were then allowed for in choosing those forms, the paths and the side wells. All structures are closed shells, so no path by way of radicals, or of the solid's own electrons and holes, was searched.", "structures_and_vibrations": "B3LYP-D4 in PySCF, in a C-PCM continuum of water with SMD's radii (but at least 2 Å for metals), then converged the lowest candidates, followed each saddle downhill to both its ends by relaxations in short steps, and gave the vibrations, by differences of its forces. Its basis is def2-SVP on H to F, and def2-TZVP on heavier atoms without the main groups' f functions, with diffuse functions on N, chalcogens and halogens. Every structure, vibration and energy here is from DFT or beyond. ", "energies": "Final energies are single points by PySCF, in the def2-TZVPD basis with density fitting, in SMD's continuum of water at 25 °C, with SMD18's radii for Br and I and at least 2 Å for each metal. Elements past Kr have def2's scalar-relativistic core potentials, and there is no other relativity, no spin–orbit coupling and no counterpoise correction. The second continuum is C-PCM, with 1.2 times the van der Waals radii (1.32 Å for H, and at least 2.4 Å for metals) and no surface tensions. The values in a vacuum are on the same structures. There most ions with two or more negative charges don't bind their last electrons, which only the basis holds in. CCSD(T) is a composite estimate of its basis limit in a vacuum, with ωB97M-V's solvation energy added: Hartree–Fock in quadruple zeta, MP2's correlation extrapolated from triple and quadruple zeta (both by PySCF), and Psi4's DLPNO-CCSD(T) less its local MP2 in triple zeta, with its normal cut-offs, but for a tight one on pairs and looser ones on triples. The bases are jun-cc-pV(n+d)Z for H, B to F and Al to Cl, cc-pwCVnZ for the d block, and aug-cc-pwCVnZ less its highest diffuse shell for the heavier p block, with core potentials from Cu on. The d block's outer cores and the heavier p block's d shells are correlated, and other cores are frozen. On 14 small reactions of ours, the local approximation was 0.014 eV (0.6% of their mean size) from canonical CCSD(T) on average, and at most 0.04 eV (3%), and bound every complex a little too weakly.", "charges_and_bond_orders": "Charges, Wiberg's bond orders (both in intrinsic atomic orbitals) and frontier levels are ωB97M-V's in SMD. Atoms are numbered by their lines in that point's own structure, and angles are in degrees.", "free_energies": "A free energy adds to each method's energy the zero-point and thermal terms of a rigid rotor and harmonic oscillator, with Grimme's free-rotor entropy for soft modes, at 1 mol/L. Each state is the lowest arrangement that was found for it, with no symmetry number or entropy of conformers, so values are for one bond. Changes of conformer and of hydrogen bonds, the moves of protons away from an intermediate's centre or within the reactants' and products' complexes, and a metal's uptake of water are all taken to be fast.", "barriers_and_rates": "The barrier is the largest rise in free energy along the path, from the separate reactants, their complex, or any intermediate that is reached before that rise's top. B3LYP-D4, with estimated thermal terms, judges which minima off the path are so reached. But where such a minimum seemed deep enough to raise the barrier, and its way in lay within about 30 kJ/mol of that top, ωB97M-V at 25 °C settles it for all methods. Every method's barrier is along the path that is lowest by ωB97M-V, which needn't be its own lowest. Rates are Eyring's, with no tunnelling or recrossing. The continuum is that of pure water at 25 °C at every temperature, which is a rough stand-in for a hot or concentrated bath, and its own entropy is counted in the energy. Bringing molecules together costs a gas's entropy here, so a barrier from the separate reactants probably grows too fast with temperature, by roughly 15 kJ/mol in 100 K, and these rates give no reliable activation energy."}, "known_errors": "These calculations missed their check against measurements, in every method. On 31 measured rates of molecules in water, ωB97M-V's barriers are 13 kJ/mol (17%) off on average, which is over a hundredfold in rate. It orders 49 of 53 clearly different pairs of molecules' rates rightly, but its differences are about as far off as the measured ones are large. Against 19 etch rates of Si, Ge and their compounds, each taken as one site's barrier, it's 27 kJ/mol (30%) off, and orders only 16 of 21 clear pairs rightly, so it doesn't predict selectivities. Its 22 activation energies are 30 kJ/mol (51%) too low on average. No molecule tested an oxidation, fluoride's attack on Si, or any bond of Si or Ge but Si–O, and nothing tested HfO₂, ZrO₂, a low-k film or any III–V compound but AlN. For metals, ωB97M-V's barriers are 15 kJ/mol (29%) too low on average for eight exchanges on dissolved Al and Ga. Against nine etch rates of metals' oxides they are 44 (54%) too low, and order only 8 of 14 clear pairs rightly. In our own tests, three new searches in place of the one, with an earlier and less thorough way of following them up, moved 102 barriers by 4 kJ/mol (6%) on average, 13 of them by over 10, and by at most 26. Converging and vibrating the structures again in a triple-zeta basis on every atom moved 21 smaller cases' barriers by 1.2 kJ/mol (1.4%) on average, and by at most 4. The forces leave out the grid's response. Adding it, on a finer grid, moved 34 structures' free energies by 0.3 kJ/mol on average (0.4% of a typical barrier), and by at most 3.", "separate_reactants": {"about": "The zero of every level is the cluster alone at 1 mol/L, and the etchant together with its waters at 1 mol/L, each in the continuum. Its metal has taken up no more water there, so the other levels include any that it then binds.", "cluster": {"centre": "Ti6", "centre's_charge": 1.53, "centre's_neighbours": [{"atoms": "Ti6–O5", "group": "O(Ti), which leaves", "length_ang": 1.803, "bond_order": 0.99, "charge": -0.75, "hydrogen_bonds_accepted": 0}, {"atoms": "Ti6–O7", "group": "OH", "length_ang": 1.813, "bond_order": 0.99, "charge": -0.79, "hydrogen_bonds_accepted": 0, "angle_from_the_leaving_atom": 113}, {"atoms": "Ti6–O8", "group": "OH", "length_ang": 1.843, "bond_order": 0.87, "charge": -0.8, "hydrogen_bonds_accepted": 1, "angle_from_the_leaving_atom": 102}, {"atoms": "Ti6–O9", "group": "OH", "length_ang": 1.822, "bond_order": 0.96, "charge": -0.8, "hydrogen_bonds_accepted": 0, "angle_from_the_leaving_atom": 112}], "highest_filled_eV": -11.124, "lowest_empty_eV": 0.459}, "etchant_with_its_waters": {"molecules": "H₃NO + 3 H₂O", "highest_filled_eV": -10.059}}, "mechanism": "binding first: the metal takes a new group, beside its waters or in place of one, and the bond breaks afterwards", "lowest_path_found": [{"point": "the reactants' complex", "molecules": "Ti₂H₅O₇⁻ + H₄NO⁺ + 3 H₂O", "free_energy_at_25_C_kJ_per_mol": {"ωB97M-V": 8.1, "PBE0-D3(BJ)": -4.3, "r²SCAN-D4": -5.5, "LC-ωPBE-D3(BJ)": 2.8, "ωB97M-V in C-PCM": 9.1}, "energy_without_thermal_terms_by_ωB97M-V_kJ_per_mol": -76.8, "centre": "Ti6", "centre's_charge": 1.44, "centre's_neighbours": [{"atoms": "Ti6–O5", "group": "O(Ti), which leaves", "length_ang": 1.891, "bond_order": 0.7, "charge": -0.76, "hydrogen_bonds_accepted": 0}, {"atoms": "Ti6–O7", "group": "O", "length_ang": 1.697, "bond_order": 1.54, "charge": -0.79, "hydrogen_bonds_accepted": 2, "angle_from_the_leaving_atom": 109}, {"atoms": "Ti6–O8", "group": "OH", "length_ang": 1.853, "bond_order": 0.89, "charge": -0.84, "hydrogen_bonds_accepted": 0, "angle_from_the_leaving_atom": 109}, {"atoms": "Ti6–O9", "group": "OH", "length_ang": 1.883, "bond_order": 0.77, "charge": -0.84, "hydrogen_bonds_accepted": 1, "angle_from_the_leaving_atom": 108}]}, {"point": "saddle 1", "what": "Between the two ends of its descents, Ti6–O10 forms and H25 moves from O10 to O12.", "unstable_mode_per_cm": "518i", "that_mode_mostly_changes": ["O12–H25", "O10–H25"], "free_energy_at_25_C_kJ_per_mol": {"ωB97M-V": 12.2, "PBE0-D3(BJ)": 12.6, "r²SCAN-D4": -3.9, "LC-ωPBE-D3(BJ)": 10.3, "ωB97M-V in C-PCM": 12.0}, "energy_without_thermal_terms_by_ωB97M-V_kJ_per_mol": -72.4, "centre": "Ti6", "centre's_charge": 1.47, "centre's_neighbours": [{"atoms": "Ti6–O5", "group": "O(Ti), which leaves", "length_ang": 1.76, "bond_order": 1.18, "charge": -0.78, "hydrogen_bonds_accepted": 0}, {"atoms": "Ti6–O7", "group": "OH", "length_ang": 1.886, "bond_order": 0.79, "charge": -0.82, "hydrogen_bonds_accepted": 1, "angle_from_the_leaving_atom": 98}, {"atoms": "Ti6–O8", "group": "OH", "length_ang": 1.845, "bond_order": 0.91, "charge": -0.82, "hydrogen_bonds_accepted": 0, "angle_from_the_leaving_atom": 119}, {"atoms": "Ti6–O9", "group": "OH", "length_ang": 1.853, "bond_order": 0.86, "charge": -0.85, "hydrogen_bonds_accepted": 0, "angle_from_the_leaving_atom": 116}, {"atoms": "Ti6–O10", "group": "OH(N)", "length_ang": 2.623, "bond_order": 0.12, "charge": -0.55, "hydrogen_bonds_accepted": 0, "angle_from_the_leaving_atom": 79}], "other_changing_bonds": [{"atoms": "O10–H25", "length_ang": 1.163, "bond_order": 0.47}, {"atoms": "O12–H25", "length_ang": 1.261, "bond_order": 0.37}]}, {"point": "intermediate 1", "what": "an intermediate with the bond whole, and a new group other than water on the metal", "molecules": "Ti₂H₁₃NO₁₀ + H₂O", "free_energy_at_25_C_kJ_per_mol": {"ωB97M-V": -14.6, "PBE0-D3(BJ)": -1.0, "r²SCAN-D4": -22.8, "LC-ωPBE-D3(BJ)": -6.6, "ωB97M-V in C-PCM": -21.7}, "energy_without_thermal_terms_by_ωB97M-V_kJ_per_mol": -99.2, "centre": "Ti6", "centre's_charge": 1.48, "centre's_neighbours": [{"atoms": "Ti6–O5", "group": "O(Ti), which leaves", "length_ang": 1.785, "bond_order": 1.07, "charge": -0.76, "hydrogen_bonds_accepted": 0}, {"atoms": "Ti6–O7", "group": "OH", "length_ang": 1.879, "bond_order": 0.82, "charge": -0.86, "hydrogen_bonds_accepted": 0, "angle_from_the_leaving_atom": 119}, {"atoms": "Ti6–O8", "group": "OH", "length_ang": 1.884, "bond_order": 0.8, "charge": -0.86, "hydrogen_bonds_accepted": 0, "angle_from_the_leaving_atom": 112}, {"atoms": "Ti6–O9", "group": "OH", "length_ang": 1.896, "bond_order": 0.78, "charge": -0.82, "hydrogen_bonds_accepted": 1, "angle_from_the_leaving_atom": 97}, {"atoms": "Ti6–O10", "group": "O(N)", "length_ang": 2.142, "bond_order": 0.36, "charge": -0.63, "hydrogen_bonds_accepted": 1, "angle_from_the_leaving_atom": 89}]}, {"point": "saddle 2", "what": "Between the two ends of its descents, Ti6–O5 breaks.", "unstable_mode_per_cm": "50i", "that_mode_mostly_changes": ["O5–Ti6"], "free_energy_at_25_C_kJ_per_mol": {"ωB97M-V": 26.1, "PBE0-D3(BJ)": 42.2, "r²SCAN-D4": 22.2, "LC-ωPBE-D3(BJ)": 25.6, "ωB97M-V in C-PCM": 31.1}, "energy_without_thermal_terms_by_ωB97M-V_kJ_per_mol": -62.4, "centre": "Ti6", "centre's_charge": 1.37, "centre's_neighbours": [{"atoms": "Ti6–O5", "group": "O(Ti), which leaves", "length_ang": 2.829, "bond_order": 0.07, "charge": -0.73, "hydrogen_bonds_accepted": 2}, {"atoms": "Ti6–O7", "group": "OH", "length_ang": 1.949, "bond_order": 0.62, "charge": -0.85, "hydrogen_bonds_accepted": 1, "angle_from_the_leaving_atom": 87}, {"atoms": "Ti6–O8", "group": "OH", "length_ang": 1.934, "bond_order": 0.66, "charge": -0.84, "hydrogen_bonds_accepted": 1, "angle_from_the_leaving_atom": 80}, {"atoms": "Ti6–O9", "group": "O", "length_ang": 1.655, "bond_order": 1.88, "charge": -0.72, "hydrogen_bonds_accepted": 0, "angle_from_the_leaving_atom": 162}, {"atoms": "Ti6–O10", "group": "O(N)", "length_ang": 2.036, "bond_order": 0.5, "charge": -0.63, "hydrogen_bonds_accepted": 0, "angle_from_the_leaving_atom": 75}, {"atoms": "Ti6–O13", "group": "OH₂", "length_ang": 2.205, "bond_order": 0.27, "charge": -0.73, "hydrogen_bonds_accepted": 0, "angle_from_the_leaving_atom": 61}]}, {"point": "the products' complex", "molecules": "TiH₁₀NO₆⁺ + TiH₃O₄⁻ + H₂O", "free_energy_at_25_C_kJ_per_mol": {"ωB97M-V": 10.8, "PBE0-D3(BJ)": 22.2, "r²SCAN-D4": 5.9, "LC-ωPBE-D3(BJ)": 12.8, "ωB97M-V in C-PCM": 8.7}, "energy_without_thermal_terms_by_ωB97M-V_kJ_per_mol": -75.6, "centre": "Ti6", "centre's_charge": 1.49, "centre's_neighbours": [{"atoms": "Ti6–O5", "group": "OH(Ti), which leaves", "length_ang": 3.979, "bond_order": 0, "charge": -0.85, "hydrogen_bonds_accepted": 1}, {"atoms": "Ti6–O7", "group": "OH", "length_ang": 1.873, "bond_order": 0.86, "charge": -0.78, "hydrogen_bonds_accepted": 1}, {"atoms": "Ti6–O8", "group": "OH", "length_ang": 1.845, "bond_order": 0.95, "charge": -0.78, "hydrogen_bonds_accepted": 0}, {"atoms": "Ti6–O9", "group": "OH", "length_ang": 1.846, "bond_order": 0.96, "charge": -0.78, "hydrogen_bonds_accepted": 0}, {"atoms": "Ti6–O10", "group": "O(N)", "length_ang": 2.036, "bond_order": 0.49, "charge": -0.6, "hydrogen_bonds_accepted": 0}, {"atoms": "Ti6–O12", "group": "OH₂", "length_ang": 2.214, "bond_order": 0.27, "charge": -0.75, "hydrogen_bonds_accepted": 0}, {"atoms": "Ti6–O14", "group": "OH₂", "length_ang": 2.135, "bond_order": 0.34, "charge": -0.73, "hydrogen_bonds_accepted": 0}]}], "barrier": {"at_25_C_kJ_per_mol": {"ωB97M-V": 40.7, "PBE0-D3(BJ)": 46.5, "r²SCAN-D4": 45.0, "LC-ωPBE-D3(BJ)": 32.2, "ωB97M-V in C-PCM": 52.8}, "range_over_the_methods_kJ_per_mol": 20.6, "that_range_as_percent_of_ωB97M-V's_barrier": 51, "by_ωB97M-V_it_runs": "from intermediate 1 to saddle 2", "its_parts_by_ωB97M-V_kJ_per_mol": {"energy_in_a_vacuum": 119.6, "the_continuum": -82.9, "zero_point_energy": 3.5, "thermal_enthalpy": -1.9, "minus_T_times_entropy": 2.3}, "the_same_rise_by_the_structures'_B3LYP-D4_kJ_per_mol": 35.6}, "rates": [{"celsius": 25, "barrier_by_ωB97M-V_kJ_per_mol": 40.7, "log10_of_the_rate_per_second_with_1_mol_per_L_of_etchant": {"ωB97M-V": 5.7, "PBE0-D3(BJ)": 4.6, "r²SCAN-D4": 4.9, "LC-ωPBE-D3(BJ)": 7.2, "ωB97M-V in C-PCM": 3.5}}, {"celsius": 80, "barrier_by_ωB97M-V_kJ_per_mol": 41.3, "log10_of_the_rate_per_second_with_1_mol_per_L_of_etchant": {"ωB97M-V": 6.8, "PBE0-D3(BJ)": 4.7, "r²SCAN-D4": 6.1, "LC-ωPBE-D3(BJ)": 7.2, "ωB97M-V in C-PCM": 5.0}}], "other_minima": [{"point": "intermediate 2", "what": "an intermediate with the bond whole, and a new group other than water on the metal", "molecules": "Ti₂H₁₁NO₉ + 2 H₂O", "free_energy_at_25_C_kJ_per_mol": {"ωB97M-V": 0.7, "PBE0-D3(BJ)": 14.6, "r²SCAN-D4": 0.1, "LC-ωPBE-D3(BJ)": 2.1, "ωB97M-V in C-PCM": 1.5}, "energy_without_thermal_terms_by_ωB97M-V_kJ_per_mol": -87.7, "centre": "Ti6", "centre's_charge": 1.47, "centre's_neighbours": [{"atoms": "Ti6–O5", "group": "OH(Ti), which leaves", "length_ang": 2.098, "bond_order": 0.39, "charge": -0.8, "hydrogen_bonds_accepted": 0}, {"atoms": "Ti6–O7", "group": "OH", "length_ang": 1.854, "bond_order": 0.93, "charge": -0.8, "hydrogen_bonds_accepted": 0, "angle_from_the_leaving_atom": 164}, {"atoms": "Ti6–O8", "group": "OH", "length_ang": 1.867, "bond_order": 0.87, "charge": -0.8, "hydrogen_bonds_accepted": 0, "angle_from_the_leaving_atom": 97}, {"atoms": "Ti6–O9", "group": "OH", "length_ang": 1.838, "bond_order": 0.99, "charge": -0.78, "hydrogen_bonds_accepted": 0, "angle_from_the_leaving_atom": 86}, {"atoms": "Ti6–O10", "group": "O(N)", "length_ang": 2.087, "bond_order": 0.41, "charge": -0.6, "hydrogen_bonds_accepted": 1, "angle_from_the_leaving_atom": 78}, {"atoms": "Ti6–O14", "group": "OH₂", "length_ang": 2.207, "bond_order": 0.29, "charge": -0.72, "hydrogen_bonds_accepted": 0, "angle_from_the_leaving_atom": 80}]}, {"point": "intermediate 3", "what": "an intermediate with the bond whole, and a new group other than water on the metal", "molecules": "Ti₂H₁₁NO₉ + 2 H₂O", "free_energy_at_25_C_kJ_per_mol": {"ωB97M-V": 2.8, "PBE0-D3(BJ)": 9.7, "r²SCAN-D4": -5.9, "LC-ωPBE-D3(BJ)": 9.4, "ωB97M-V in C-PCM": -4.8}, "energy_without_thermal_terms_by_ωB97M-V_kJ_per_mol": -75.8, "centre": "Ti6", "centre's_charge": 1.5, "centre's_neighbours": [{"atoms": "Ti6–O5", "group": "O(Ti), which leaves", "length_ang": 1.804, "bond_order": 0.98, "charge": -0.75, "hydrogen_bonds_accepted": 0}, {"atoms": "Ti6–O7", "group": "OH", "length_ang": 1.859, "bond_order": 0.85, "charge": -0.84, "hydrogen_bonds_accepted": 0, "angle_from_the_leaving_atom": 119}, {"atoms": "Ti6–O8", "group": "OH", "length_ang": 1.859, "bond_order": 0.87, "charge": -0.78, "hydrogen_bonds_accepted": 1, "angle_from_the_leaving_atom": 98}, {"atoms": "Ti6–O9", "group": "OH", "length_ang": 1.856, "bond_order": 0.87, "charge": -0.83, "hydrogen_bonds_accepted": 0, "angle_from_the_leaving_atom": 115}, {"atoms": "Ti6–O10", "group": "OH(N)", "length_ang": 2.284, "bond_order": 0.22, "charge": -0.49, "hydrogen_bonds_accepted": 0, "angle_from_the_leaving_atom": 87}]}], "ways_into_side_wells": [{"from": "intermediate 1", "to": "intermediate 2", "point": "saddle 3", "what": "Between the two ends of its descents, H22 moves from N11 to O5.", "unstable_mode_per_cm": "946i", "that_mode_mostly_changes": ["N11–H22", "O5–H22"], "free_energy_at_25_C_kJ_per_mol": {"ωB97M-V": 18.1, "PBE0-D3(BJ)": 24.3, "r²SCAN-D4": -2.2, "LC-ωPBE-D3(BJ)": 22.1, "ωB97M-V in C-PCM": 11.7}, "energy_without_thermal_terms_by_ωB97M-V_kJ_per_mol": -51.8, "centre": "Ti6", "centre's_charge": 1.51, "centre's_neighbours": [{"atoms": "Ti6–O5", "group": "OH(Ti), which leaves", "length_ang": 1.95, "bond_order": 0.63, "charge": -0.82, "hydrogen_bonds_accepted": 0}, {"atoms": "Ti6–O7", "group": "OH", "length_ang": 1.847, "bond_order": 0.95, "charge": -0.79, "hydrogen_bonds_accepted": 0, "angle_from_the_leaving_atom": 166}, {"atoms": "Ti6–O8", "group": "OH", "length_ang": 1.895, "bond_order": 0.74, "charge": -0.8, "hydrogen_bonds_accepted": 2, "angle_from_the_leaving_atom": 89}, {"atoms": "Ti6–O9", "group": "OH", "length_ang": 1.871, "bond_order": 0.81, "charge": -0.8, "hydrogen_bonds_accepted": 1, "angle_from_the_leaving_atom": 90}, {"atoms": "Ti6–O10", "group": "O(N)", "length_ang": 1.972, "bond_order": 0.67, "charge": -0.6, "hydrogen_bonds_accepted": 0, "angle_from_the_leaving_atom": 80}], "other_changing_bonds": [{"atoms": "O5–H22", "length_ang": 1.179, "bond_order": 0.43}, {"atoms": "N11–H22", "length_ang": 1.307, "bond_order": 0.41}]}, {"from": "intermediate 1", "to": "intermediate 3", "point": "saddle 4", "what": "Between the two ends of its descents, H21 moves from O12 to O10.", "unstable_mode_per_cm": "504i", "that_mode_mostly_changes": ["O10–H21", "O12–H21"], "free_energy_at_25_C_kJ_per_mol": {"ωB97M-V": 19.3, "PBE0-D3(BJ)": 8.9, "r²SCAN-D4": -2.0, "LC-ωPBE-D3(BJ)": 14.3, "ωB97M-V in C-PCM": 20.5}, "energy_without_thermal_terms_by_ωB97M-V_kJ_per_mol": -59.9, "centre": "Ti6", "centre's_charge": 1.5, "centre's_neighbours": [{"atoms": "Ti6–O5", "group": "O(Ti), which leaves", "length_ang": 1.779, "bond_order": 1.09, "charge": -0.77, "hydrogen_bonds_accepted": 0}, {"atoms": "Ti6–O7", "group": "OH", "length_ang": 1.886, "bond_order": 0.78, "charge": -0.84, "hydrogen_bonds_accepted": 0, "angle_from_the_leaving_atom": 117}, {"atoms": "Ti6–O8", "group": "OH", "length_ang": 1.844, "bond_order": 0.94, "charge": -0.81, "hydrogen_bonds_accepted": 0, "angle_from_the_leaving_atom": 102}, {"atoms": "Ti6–O9", "group": "OH", "length_ang": 1.887, "bond_order": 0.77, "charge": -0.83, "hydrogen_bonds_accepted": 1, "angle_from_the_leaving_atom": 113}, {"atoms": "Ti6–O10", "group": "O(N)", "length_ang": 2.285, "bond_order": 0.24, "charge": -0.54, "hydrogen_bonds_accepted": 1, "angle_from_the_leaving_atom": 90}], "other_changing_bonds": [{"atoms": "O10–H21", "length_ang": 1.226, "bond_order": 0.4}, {"atoms": "O12–H21", "length_ang": 1.192, "bond_order": 0.44}]}], "net_reaction": {"about": "That bond's reaction with the neutral reagent, between separate molecules in the continuum with no explicit water, each at 1 mol/L but for water, which is pure. Against eight measured equilibria, ωB97M-V's net reactions are 28 kJ/mol (109%) too favourable for the four in which HF replaces a borate's OH, and 6 (47%) off on average for the rest.", "smiles": "NO + [OH][Ti]([OH])([OH])[O][Ti]([OH])([OH])[OH] >> N[O][Ti]([OH])([OH])[OH] + [OH][Ti]([OH])([OH])[OH]", "free_energy_at_25_C_kJ_per_mol": {"ωB97M-V": -13.4, "PBE0-D3(BJ)": -14.2, "r²SCAN-D4": -19.4, "LC-ωPBE-D3(BJ)": -16.1, "CCSD(T)": -4.4, "ωB97M-V in C-PCM": -13.5}, "energy_without_thermal_terms_by_ωB97M-V_kJ_per_mol": -4.7}, "other_saddles_or_held_points": {"about": "These are the structures' own B3LYP-D4 energies, with no thermal terms, above the reactants' complex. None is on the paths above.", "list": [{"between": ["the reactants' complex", "intermediate 3"], "is_a_saddle": true, "energy_kJ_per_mol": 20.0, "changing_bonds_ang": ["Ti–O 3.06"]}, {"between": ["the products' complex", "intermediate 2"], "is_a_saddle": false, "energy_kJ_per_mol": 36.1, "changing_bonds_ang": ["O–Ti 3.64"]}]}, "starts_in_the_search": 10726, "series": ["M(OH)₃–OM(OH)₃, in which what changes is the element M", "Ti(OH)₃–OTi(OH)₃ with each etchant"], "structures_ang": {"the separate cluster": ["O -1.790 0.089 1.139", "Ti -1.067 1.429 0.166", "O -0.587 2.858 1.194", "O -2.197 2.038 -1.131", "O 0.405 0.627 -0.563", "Ti 1.207 -0.985 -0.468", "O 2.856 -0.917 0.282", "O 0.030 -1.947 0.574", "O 1.415 -1.752 -2.107", "H -1.312 -0.775 1.121", "H -0.229 2.789 2.094", "H -2.827 1.477 -1.610", "H 3.134 -0.312 0.989", "H 0.258 -2.747 1.076", "H 0.703 -1.872 -2.757"], "the reactants' complex": ["O -1.686 2.097 0.788", "Ti 0.058 1.706 1.345", "O 0.633 2.931 2.586", "O 1.178 1.783 -0.090", "O 0.008 0.075 2.006", "Ti 0.309 -1.727 1.518", "O -0.365 -2.014 -0.012", "O -0.432 -2.829 2.811", "O 2.166 -1.994 1.363", "O -3.082 0.192 -0.304", "N -2.193 -0.418 -1.197", "O -0.265 1.219 -2.373", "O 2.896 -0.191 -0.609", "O 1.018 -1.325 -2.331", "H -1.908 2.970 0.426", "H 0.521 2.802 3.542", "H 1.865 1.068 -0.262", "H -1.527 -1.085 -0.694", "H -1.103 -3.501 2.619", "H 2.695 -2.020 2.177", "H -2.557 0.935 0.140", "H -1.613 0.290 -1.714", "H -2.754 -0.947 -1.876", "H 0.246 1.574 -1.606", "H -0.357 1.948 -3.005", "H 2.362 -0.607 -1.327", "H 2.767 -0.813 0.146", "H 0.537 -1.648 -1.532", "H 0.583 -0.472 -2.535"], "saddle 1": ["O 0.866 -1.906 0.076", "Ti -0.788 -1.681 -0.151", "O -1.569 -3.346 -0.545", "O 2.359 0.092 -1.203", "O -1.169 0.211 -0.045", "Ti -0.495 1.723 0.554", "O -0.732 2.750 -1.010", "O -1.411 2.641 1.866", "O 1.349 1.786 0.726", "O -0.026 0.136 2.589", "N 1.280 -0.334 2.434", "O -1.412 -1.671 1.784", "O 0.286 1.055 -2.883", "O -0.883 -1.259 -2.260", "H 1.315 -1.066 1.681", "H 1.881 -0.664 -0.788", "H 1.653 -0.703 3.320", "H -0.383 3.656 -1.019", "H -2.168 2.277 2.349", "H 1.840 1.280 0.027", "H -1.277 -2.497 2.272", "H -0.459 -0.404 -2.559", "H 1.845 0.469 2.096", "H -2.516 -3.405 -0.749", "H -0.724 -0.748 2.299", "H -0.100 1.765 -2.306", "H 0.272 1.394 -3.790", "H 1.749 0.405 -1.904", "H -0.583 -1.957 -2.862"], "intermediate 1": ["O 0.074 1.943 2.465", "Ti -0.842 1.227 1.031", "O -0.580 2.550 -0.308", "O -2.534 1.743 1.618", "O 0.548 0.163 0.312", "Ti 1.172 -0.966 -0.922", "O 0.115 -2.432 -1.433", "O 2.524 -0.189 -1.980", "O 2.265 -1.996 0.235", "O -0.081 -0.025 -2.383", "N 0.274 1.304 -2.623", "O -2.102 0.164 -0.602", "O -1.294 -0.668 2.052", "O 0.793 -2.281 2.515", "H 1.042 1.888 2.505", "H -0.036 1.914 -1.815", "H -3.374 1.368 1.319", "H -0.505 -2.324 -2.170", "H 3.401 -0.067 -1.585", "H 2.718 -2.796 -0.071", "H 1.385 -2.209 1.721", "H -0.160 1.636 -3.494", "H 1.305 1.360 -2.714", "H -2.362 -0.721 -0.304", "H -1.476 0.013 -1.360", "H -1.827 -0.602 2.859", "H -0.516 -1.262 2.257", "H 1.330 -1.974 3.261", "H -1.256 3.241 -0.385"], "saddle 2": ["O 1.725 -0.583 -0.507", "Ti 0.783 1.332 -0.136", "O 1.227 1.873 -1.890", "O 0.463 3.009 0.673", "O -0.786 0.717 -0.342", "Ti -1.626 -1.848 0.506", "O 0.071 -2.519 -0.178", "O -0.763 -1.211 2.116", "O -2.573 -3.128 0.959", "O -2.274 -1.688 -1.417", "N -1.544 -0.908 -2.305", "O 1.074 0.559 1.904", "O -2.973 -0.131 0.822", "O 3.185 1.757 0.326", "H -1.159 -0.074 -1.782", "H 2.060 2.346 -2.039", "H 1.233 3.566 0.866", "H 2.534 -0.763 -0.004", "H -0.938 -1.646 2.962", "H 0.044 -3.141 -0.919", "H -3.753 -0.136 0.244", "H -2.146 -0.597 -3.080", "H -0.756 -1.442 -2.703", "H 0.910 1.253 2.561", "H 0.367 -0.158 2.071", "H -2.347 0.531 0.425", "H 1.107 -1.386 -0.380", "H 3.495 2.603 -0.033", "H 3.358 1.812 1.279"], "the products' complex": ["O -0.423 -2.414 -1.191", "Ti 0.800 -1.385 -2.246", "O 0.009 0.078 -3.168", "O 1.361 -2.419 -3.423", "O 2.344 -0.845 -1.259", "Ti -0.054 0.353 1.681", "O -1.829 0.927 1.844", "O 0.736 2.019 1.678", "O 0.190 -0.177 3.432", "O -0.207 0.331 -0.350", "N -0.352 1.554 -1.004", "O 1.959 -0.478 1.280", "O -2.936 2.319 -0.170", "O -0.559 -1.681 1.268", "H -0.531 -3.360 -1.365", "H 0.058 0.162 -4.130", "H -0.233 1.344 -2.027", "H -2.233 0.943 2.726", "H 1.684 2.150 1.518", "H 0.018 -1.050 3.814", "H -3.629 1.799 -0.604", "H -1.308 1.950 -0.827", "H 0.357 2.228 -0.680", "H 2.166 -0.597 0.298", "H 2.699 0.016 1.664", "H -2.686 1.799 0.637", "H 3.206 -1.218 -1.497", "H -0.090 -2.342 1.799", "H -0.519 -2.005 0.302"], "intermediate 2": ["O -0.485 -1.969 -1.661", "Ti 0.758 -0.528 -1.804", "O 0.125 0.945 -2.804", "O 2.146 -1.097 -2.511", "O 1.210 -0.089 0.022", "Ti -0.207 0.416 1.485", "O -1.642 0.393 2.659", "O 0.057 2.263 1.427", "O 1.089 -0.060 2.698", "O -1.276 0.770 -0.273", "N -1.305 2.047 -0.818", "O 3.526 -0.642 1.364", "O -3.096 -0.955 -1.441", "O -0.878 -1.628 0.992", "H -0.235 -2.855 -1.963", "H 0.603 1.291 -3.571", "H -2.277 2.366 -0.933", "H -2.014 -0.402 3.068", "H 0.754 2.676 1.959", "H 2.016 -0.240 2.440", "H -2.621 -0.247 -0.953", "H -0.799 2.690 -0.175", "H -0.823 1.998 -1.748", "H 4.280 -0.038 1.274", "H 3.906 -1.534 1.342", "H -2.340 -1.524 -1.691", "H 2.101 -0.329 0.364", "H -1.802 -1.822 1.212", "H -0.769 -1.895 0.038"], "intermediate 3": ["O 1.435 -2.230 -2.486", "Ti 0.211 -1.448 -1.324", "O -0.784 -2.581 -0.191", "O 1.831 -1.928 0.207", "O 0.496 0.263 -0.725", "Ti 0.016 1.718 0.227", "O -1.552 1.656 1.223", "O -0.590 2.766 -1.185", "O 1.425 2.769 0.827", "O 0.650 0.566 2.094", "N 1.990 0.061 2.040", "O -0.777 -1.604 2.333", "O -2.200 1.320 -2.866", "O -1.062 -1.097 -2.555", "H 2.270 -2.534 -2.096", "H -1.688 -2.789 -0.473", "H 1.737 -2.785 0.650", "H -2.380 1.907 0.786", "H -0.906 3.672 -1.041", "H 1.866 3.365 0.201", "H 0.063 -0.254 2.189", "H 2.533 0.849 1.668", "H 2.288 -0.052 3.015", "H -1.693 -1.396 2.574", "H -0.827 -1.995 1.420", "H -3.100 1.359 -2.507", "H -1.659 1.890 -2.264", "H -1.534 -0.227 -2.679", "H 1.943 -1.241 0.939"], "saddle 3": ["O 0.018 0.955 -2.019", "Ti 1.495 1.127 -0.268", "O 2.743 0.967 1.106", "O 2.214 -0.753 -1.269", "O 0.304 -0.185 0.545", "Ti -1.011 -1.581 0.192", "O -2.286 -2.911 0.319", "O -2.016 -0.338 -0.825", "O 0.260 -2.504 -0.826", "O -1.056 -1.580 2.163", "N -0.226 -0.655 2.822", "O -2.162 2.075 0.544", "O 0.536 2.588 0.285", "O 2.593 1.967 -1.522", "H -0.808 -0.028 3.389", "H 3.648 1.277 0.951", "H 2.430 -0.683 -2.211", "H -0.835 0.553 -1.714", "H -2.824 -0.646 -1.266", "H -2.793 -3.302 1.045", "H -0.444 2.495 0.390", "H 0.277 -0.159 1.723", "H 0.413 -1.161 3.444", "H -2.741 2.680 0.057", "H -2.198 1.226 0.043", "H 1.545 -1.487 -1.192", "H -0.207 1.828 -2.374", "H 3.098 1.558 -2.239", "H 0.033 -3.324 -1.291"], "saddle 4": ["O -1.387 1.451 -2.524", "Ti 0.175 0.462 -2.157", "O -0.207 -1.198 -2.097", "O 1.478 0.791 -3.442", "O 0.785 0.997 -0.475", "Ti 0.680 1.366 1.262", "O 1.987 0.585 2.375", "O 1.378 3.072 1.332", "O -1.080 1.756 1.821", "O -0.148 -0.728 1.648", "N 0.808 -1.722 1.855", "O -1.801 -1.398 0.019", "O -2.855 1.011 -0.158", "O 1.433 -2.758 -0.619", "H -2.039 1.116 -3.159", "H 1.069 -2.193 0.940", "H 1.883 0.081 -3.963", "H 2.862 0.997 2.434", "H 1.381 3.650 0.553", "H -1.260 2.682 2.048", "H -0.986 -1.108 0.838", "H 0.459 -2.419 2.527", "H 1.639 -1.232 2.249", "H -1.266 -1.438 -0.832", "H -2.332 -0.543 -0.071", "H -2.399 1.274 -0.991", "H -2.269 1.354 0.560", "H 0.844 -2.227 -1.220", "H 1.168 -3.681 -0.752"]}, "run_times": ["search by a learned potential (OrbMol-v2) plus a model of solvation (29 atoms): 1,380 s on 32 vCPUs (Intel Xeon).", "convergence of saddles, with the descents to their ends, by B3LYP-D4 in C-PCM water, in PySCF, 15 runs (29 atoms): 274 to 1,751 s each on 16 vCPUs (AMD EPYC, Intel Xeon).", "relaxation of the lowest candidates by B3LYP-D4 in C-PCM water, in PySCF, 11 runs (29 atoms): 259 to 1,322 s each on 16 vCPUs (AMD EPYC, Intel Xeon).", "search by a learned potential (OrbMol-v2) plus a model of solvation, 7 runs (5 to 29 atoms): 11 to 2,659 s each on 16 vCPUs (AMD EPYC, Intel Xeon).", "vibrations by B3LYP-D4 in C-PCM water, in PySCF, 11 runs (29 atoms): 894 to 2,022 s each on 32 vCPUs (AMD EPYC, Intel Xeon).", "def2-TZVPD single points in PySCF, in four functionals in SMD water, and in ωB97M-V also in C-PCM and a vacuum, 20 runs (29 atoms): 969 to 1,994 s each on 8 vCPUs (AMD EPYC, Intel Xeon).", "relaxation of the lowest candidates by B3LYP-D4 in C-PCM water, in PySCF (15 atoms): 377 s on 8 vCPUs (Intel Xeon).", "vibrations by B3LYP-D4 in C-PCM water, in PySCF (15 atoms): 313 s on 16 vCPUs (AMD EPYC).", "relaxation of the lowest candidates by B3LYP-D4 in C-PCM water, in PySCF, 6 runs (5 to 14 atoms): 19 to 208 s each on 4 vCPUs (AMD EPYC).", "vibrations by B3LYP-D4 in C-PCM water, in PySCF, 6 runs (5 to 14 atoms): 11 to 211 s each on 4 vCPUs (AMD EPYC, Intel Xeon).", "def2-TZVPD single points in PySCF, in four functionals in SMD water, and in ωB97M-V also in C-PCM and a vacuum, 7 runs (5 to 15 atoms): 28 to 500 s each on 4 vCPUs (AMD EPYC, Intel Xeon).", "search by a learned potential (OrbMol-v2) plus a model of solvation, 2 runs (5 to 9 atoms): 72 to 205 s each on 4 vCPUs (AMD EPYC, Intel Xeon)."]}